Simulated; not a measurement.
{"formula": "CuFe3Cr8S16", "space_group": "P-4m2", "property": "Bader charges", "method": {"name": "r²SCAN, with Bader's analysis of the density", "program": "our DFT code", "known_error": "In our tests on over 100 crystals, our DFT code's and VASP's mean charges of an element differed by 0.01 e in the median, and by about 0.3 e at most, in perchlorates, where our DFT code's match a calculation with all the electrons."}, "notes": ["Sites are numbered by element in the order of the structure's list, and are given only where an element's atoms differ by 0.05 e or more.", "A Bader charge is not an oxidation state: in a salt it's usually smaller, and in an alloy it also counts how the atoms share the space.", "Our own script averages the atoms' charges, and gives any maximum of the density on a bond between two like atoms of a non-metal or metalloid to those atoms.", "Electrons between the atoms, as in an electride, count as an atom's unless the density has a maximum there.", "The remaining notes are on the crystal's structure and ground state.", "Without a U, r²SCAN can turn an insulating sulfide or selenide with moments into a metal, as r²SCAN did GaV₄S₈ in our tests, though most such metals had no gap in HSE06 either.", "r²SCAN can give a metal moments that are too large, or that the real one lacks, and can choose the wrong order."], "values": {"mean_charges_e": {"Cu": 0.6, "Fe": 1.15, "Cr": 1.41, "S": -0.96}, "charges_of_unlike_sites_e": {"Fe1": 1.12, "Fe2": 1.17, "S1": -0.98, "S2": -0.9, "S3": -0.98, "S4": -0.98}, "mean_basin_volumes_Å3": {"Cu": 13.9, "Fe": 12.8, "Cr": 9.6, "S": 22.6}}, "structure": {"cell": {"a": 7.029, "c": 9.934}, "sites": [["Cu", "1a", 0, 0, 0], ["Fe", "1c", 0.5, 0.5, 0.5], ["Fe", "2g", 0, 0.5, 0.2479], ["Cr", "4j", 0.2496, 0, 0.3722], ["Cr", "4k", 0.2459, 0.5, 0.8749], ["S", "4j", 0.2342, 0, 0.6172], ["S", "4j", 0.2664, 0, 0.1323], ["S", "4k", 0.2314, 0.5, 0.6335], ["S", "4k", 0.2664, 0.5, 0.1164]], "relaxed_in": "r²SCAN", "starting_structure": "a calculated one from the Materials Project"}, "ground_state": {"method": "r²SCAN", "program": "our DFT code", "energy_above_hull_meV_per_atom": 0, "magnetic_order": "ferrimagnetic"}, "run_times": {"this_property": ["Our DFT code, r²SCAN single point with Bader charges (28 atoms, 200 k-points, spin-polarised): 1.9 min on 16 vCPUs (AMD EPYC)."]}}